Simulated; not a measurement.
{"formula": "KTl2Cl3", "space_group": "Immm", "property": "spin–orbit splittings at the band edges", "method": {"name": "r²SCAN with spin–orbit coupling", "program": "dft", "known_error": "In our tests on 11 semiconductors with no atom heavier than tellurium, r²SCAN's split-off energies were typically 5% under the measured ones (in Carrier and Wei, arXiv:cond-mat/0403409), while its gaps are usually too narrow, and its spin splittings have had only one test against measurement (Sakano et al., arXiv:1205.3005)."}, "notes": ["The bands, and so the gap, were made self-consistent with spin–orbit coupling, with no atom moved.", "The crystal has an inversion, which with time reversal keeps every level twofold, so no band's spins are split.", "Coordinates of k are in the reciprocal axes of the conventional cell.", "The remaining notes are on the crystal's structure and ground state.", "Without spin–orbit coupling, the gap in r²SCAN+rVV10 of a halide of Tl or Pb is typically about 10% too narrow.", "With spin–orbit coupling a gap in r²SCAN+rVV10 is usually too narrow, so it needn't be nearer the real one than the gap without."], "structure": {"cell": {"a": 4.44, "b": 6.312, "c": 13.513}, "sites": [["K", "2a", 0, 0, 0], ["Tl", "4i", 0, 0, 0.3318], ["Cl", "2d", 0.5, 0, 0.5], ["Cl", "4j", 0.5, 0, 0.1593]], "relaxed_in": "r²SCAN+rVV10", "starting_structure": "a calculated one from the Alexandria database"}, "values": {"r²SCAN_gap_without_the_coupling_eV": 3.38, "r²SCAN_gap_with_the_coupling_eV": 3.11, "valence_top_at": "near k = (0, 0.5, 0)", "conduction_bottom_at": "zone-boundary point k = (0.5, 0.5, 0)", "valence_spin_splitting_meV": 0, "valence_spin_splitting_coefficient_α_eV_Å": 0, "conduction_spin_splitting_meV": 0, "conduction_spin_splitting_coefficient_α_eV_Å": 0}, "ground_state": {"method": "r²SCAN+rVV10", "program": "dft", "energy_above_hull_meV_per_atom": 25, "magnetic_order": "none"}, "notes_on_the_results": {"notes": ["Without the coupling, neither edge is a threefold level that lies clear of the other bands, so no split-off energy is given."]}, "run_times": {"this_property": ["r²SCAN single point, 2 runs (6 atoms): 5 s (48 k-points) and 9 s (192 k-points) on 4 vCPUs (AMD EPYC).", "r²SCAN single point with band energies, 2 runs (6 atoms, 48 k-points): 7 s (bands at 26 k-points) and 9 s (bands at 78 k-points) on 4 vCPUs (AMD EPYC).", "r²SCAN+SOC single point with band energies (6 atoms, 48 k-points, with a search for the band edges over many further k-points): 6 s on 16 vCPUs (AMD EPYC).", "Together these used 3.6 vCPU-minutes."]}}